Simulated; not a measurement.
{"formula": "K2MgZn2Se4", "space_group": "C2/m", "property": "Bader charges", "method": {"name": "r²SCAN+rVV10, with Bader's analysis of the density", "program": "our DFT code", "known_error": "In our tests on over 100 crystals, our DFT code's and VASP's mean charges of an element differed by 0.01 e in the median, and by about 0.3 e at most, in perchlorates, where our DFT code's match a calculation with all the electrons."}, "notes": ["Sites are numbered by element in the order of the structure's list, and are given only where an element's atoms differ by 0.05 e or more.", "A Bader charge is not an oxidation state: in a salt it's usually smaller, and in an alloy it also counts how the atoms share the space.", "Our own script averages the atoms' charges, and gives any maximum of the density on a bond between two like atoms of a non-metal or metalloid to those atoms.", "The remaining notes are on the crystal's structure and ground state.", "The gap in r²SCAN+rVV10 is typically 20 to 30% too narrow, by our tests."], "values": {"mean_charges_e": {"K": 0.81, "Mg": 1.68, "Zn": 0.77, "Se": -1.21}, "charges_of_unlike_sites_e": {"Se1": -1.08, "Se2": -1.34}, "mean_basin_volumes_Å3": {"K": 21.2, "Mg": 6.4, "Zn": 13.8, "Se": 36.2}}, "structure": {"cell": {"a": 15.407, "b": 3.964, "c": 7.649, "beta": 108.75}, "sites": [["K", "4i", 0.1236, 0, 0.5439], ["Mg", "2a", 0, 0, 0], ["Zn", "4i", 0.3283, 0, 0.019], ["Se", "4i", 0.2082, 0, 0.1869], ["Se", "4i", 0.4816, 0, 0.2268]], "relaxed_in": "r²SCAN+rVV10", "starting_structure": "a calculated one from the Alexandria database"}, "ground_state": {"method": "r²SCAN+rVV10", "program": "our DFT code", "energy_above_hull_meV_per_atom": 0, "magnetic_order": "none"}, "run_times": {"this_property": ["Our DFT code, r²SCAN+rVV10 single point with Bader charges (9 atoms, 200 k-points): 14 s on 16 vCPUs (Intel Xeon)."]}}